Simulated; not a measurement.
{"property": "migration barrier of a dopant or an impurity", "host": "SrTiO3", "host_structure": "tetragonal", "guest": "H", "defect": "interstitial H", "charge": 1, "unpaired_electrons": 0, "choice_of_charge": "A rough first look in r²SCAN tried the charges +1 and −1, and set aside −1, for which it had no lowest form that held its carriers. This one was taken as the only one left. It needn't be the stable one at a given Fermi level.", "definition": "The highest point of the lowest path that was found on which the guest can travel without end in at least one direction, counted from the defect's lowest form (a form is a relaxed local minimum), at a fixed charge and spin. As for diffusion in equilibrium, the path needn't pass through that form, though a guest that starts there has to get out of it first. The guest may take a host atom's site while that atom stays beside it (within 3.3 Å for the lowest form, unless the path has a lower one, and about 4.7 Å on the way, or 0.3 Å more in the larger cell). It leaves out the energy to form the defect, and any trapping at others.", "method": "Plane-wave PAW DFT in our DFT code, on the host's r²SCAN lattice, with the supercell fixed and all atoms free. Forms were relaxed from many starts and joined by climbing-image elastic bands, in r²SCAN at 420 eV, in 80 sites with one mean-value k-point. The search then went on from its low forms and hops in 270 sites with one mean-value k-point. In all it took 144 relaxations and 106 bands in r²SCAN. r²SCAN's barrier is from single points on the deciding structures, at 520 eV with 2×2×2 k-points. HSE06's adds to each of those the change from r²SCAN to HSE06 in the 80-site cell, where both relaxed the forms and the bands. HSE06 had no search of its own. The barrier has no spin polarisation. Single points at 420 eV, with the searches' k-points, then tested the lowest form and the highest saddle against r²SCAN's triplet and, if that lay under 2.5 eV above, against a start with opposite spins. Warnings about magnetism can come from those. A charged cell has a uniform background, and no correction, which would nearly cancel in a barrier. There is no zero-point, thermal, spin–orbit or added dispersion term.", "known_errors": "Against measured barriers of interstitials, r²SCAN missed 13 in covalent semiconductors, mostly silicon, by 0.11 eV on average (at worst 0.75 too low); 5 of H, Li and He in TiO₂, SnO₂ and In₂O₃ by 0.42 eV on average (at worst 1.15 too low); and 10 loosely measured ones, most in nitrides, by 0.43 eV on average (at worst 1.15 too low). HSE06 did about as well. None was of a halogen or in HfO₂, ZrO₂ or Al₂O₃, and a measured barrier can include trapping or be along a harder direction. The search can miss a lower form or path. A second one, with other random starts and twice the effort, moved 3 of 97 barriers by over 0.1 eV. VASP, on the same structures, came within 0.02 eV of 18 r²SCAN barriers of closed-shell defects in hosts with a gap, on average, and 0.11 at worst.", "migration_barrier_eV": {"r2SCAN": 0.34, "HSE06": 0.35}, "r2SCAN_barrier_is_for_travel": "in all three dimensions, to within about 0.05 eV", "directions": {"about": "These are r²SCAN's as relaxed, and those by extent count from form A. Directions and planes are in the conventional cell, and stand for their equivalents, which together may span more dimensions than one path does. All but the lowest had a lighter search, and so are upper bounds.", "r2SCAN_barriers_by_extent_of_travel_eV": {"within the (0 0 1) plane": 0.34, "in all three dimensions": 0.34}}, "path": {"about": "Structures and energies here are r²SCAN's as relaxed, before the final single points, and energies count from form A. A letter stands for all of a form's copies by symmetry, and a hop may be taken either way. Up to five of the lowest forms are listed, with those on the path. Other atoms than those named may lie well off their sites.", "forms": {"A": {"r2SCAN_energy_eV": 0.0, "is": "H 0.7 Å from a site of O. Nearest to the guest are 1 O at 0.97 Å."}, "B": {"r2SCAN_energy_eV": 0.0, "is": "H 0.9 Å from a site of O. Nearest to the guest are 1 O at 0.97 Å."}, "C": {"r2SCAN_energy_eV": 0.01, "is": "H 0.8 Å from a site of O. Nearest to the guest are 1 O at 0.97 Å."}, "D": {"r2SCAN_energy_eV": 0.02, "is": "H 0.8 Å from a site of O. Nearest to the guest are 1 O at 0.97 Å."}, "E": {"r2SCAN_energy_eV": 0.12, "is": "H between the sites. Nearest to the guest are 1 O at 0.97 Å."}}, "hops": [{"hop": 1, "between": ["D", "A"], "largest_moves": "H by 1.1 Å", "r2SCAN_energies_along_it_eV": [0.05, 0.05, 0.07, 0.17, 0.0]}, {"hop": 2, "between": ["D", "B"], "largest_moves": "H by 1.1 Å", "r2SCAN_energies_along_it_eV": [0.05, 0.05, 0.06, 0.18, 0.0]}, {"hop": 3, "between": ["E", "B"], "largest_moves": "H by 1.2 Å", "r2SCAN_energies_along_it_eV": [0.14, 0.34, 0.03, 0.03, 0.0], "is_the_highest": true}, {"hop": 4, "between": ["E", "A"], "largest_moves": "O by 0.5 Å, H by 0.5 Å, O by 0.4 Å, O by 0.4 Å, O by 0.4 Å and O by 0.4 Å", "r2SCAN_energies_along_it_eV": [0.14, 0.13, 0.08, 0.04, 0.03]}], "a_sequence_of_hops_that_repeats": [1, 2, 3, 4], "at_the_highest_saddle": "Nearest to the guest are 2 O at 1.21 to 1.23 Å and 1 Ti at 1.96 Å."}, "r2SCAN_as_relaxed_by_sites_in_the_supercell_eV": {"80": 0.36, "270": 0.34, "80, for the larger cell's form and saddle": 0.36}, "structures": {"about": "The cells are the host's r²SCAN ones. The atoms are those within 4.5 Å of the guest, in Å from it, as r²SCAN relaxed them. The saddle needn't lie beside the lowest form.", "space_group": "I4/mcm (140)", "conventional_cell_ang": [[5.518, 0.0, 0.0], [0.0, 5.518, 0.0], [0.0, 0.0, 7.827]], "supercell_ang": [[-16.554, 0.0, 0.0], [0.0, 16.554, 0.0], [8.277, -8.277, -11.741]], "lowest_form": ["H 0.00 0.00 0.00", "O -0.68 0.69 -0.02", "O -0.35 -1.98 0.02", "O 2.00 0.37 -0.03", "Ti -2.08 -0.91 0.06", "Ti 0.92 2.08 0.06", "Sr 0.86 -0.88 -2.07", "Sr 0.85 -0.86 2.13", "O -1.92 -0.82 1.96", "O 0.87 1.90 1.96", "O -1.93 -0.88 -1.95", "O 0.86 1.99 -1.95", "O 2.37 -2.35 0.02", "Sr -1.96 1.94 -1.94", "Sr -1.95 1.93 2.01", "O -3.40 0.41 -0.02", "O -0.40 3.42 0.04", "Ti 3.51 -0.82 0.05", "Ti 0.78 -3.54 0.05", "O -0.46 0.48 -3.87", "O -3.17 -2.37 0.04", "O 2.39 3.17 0.04", "O -0.46 0.48 3.94", "O 0.84 -3.55 -1.96", "O 3.58 -0.79 1.96", "O 0.84 -3.59 1.96", "O 3.60 -0.86 -1.96", "Ti 0.79 1.94 -3.85", "Ti -1.98 -0.83 -3.85", "Ti 0.79 1.94 3.97", "O -3.17 3.19 0.03"], "highest_saddle": ["H 0.00 0.00 0.00", "O -1.20 0.13 0.00", "O 1.18 0.36 0.01", "Ti -0.20 1.95 0.01", "Sr -0.18 -1.09 2.08", "Sr -0.18 -1.08 -2.10", "O 1.14 -2.34 -0.11", "O -0.16 1.71 -2.01", "O -0.17 1.90 1.90", "Ti 2.58 -1.09 0.01", "O -1.64 -2.55 -0.10", "Ti -2.95 -1.05 0.00", "O 1.14 3.21 -0.12", "O 2.61 -1.11 1.90", "O 2.59 -0.95 -2.01", "O -1.69 2.99 -0.12", "O -2.88 -1.08 1.90", "O -2.87 -0.95 -2.01", "Sr 2.56 1.73 1.95", "Sr 2.56 1.73 -1.97", "Ti -0.21 -3.78 0.00", "Sr -2.95 1.75 1.98", "O 1.17 0.31 3.79", "Sr -2.96 1.74 -2.01", "O 4.00 0.31 0.00", "O -4.09 0.49 -0.01", "O -1.58 0.43 3.81", "O -0.16 -3.72 1.91", "O 1.16 0.30 -4.02", "Ti -0.20 1.74 -3.90", "Ti -0.20 1.75 3.92", "O -1.59 0.43 -4.02", "O -0.16 -3.85 -2.02"]}, "warnings_in_any_run_including_those_set_aside": {"cutoff_below_recommended": "The cutoff of 420 eV is below the recommended 500 eV.", "barrier_in_doubt": "The path is highest at an end point, so it has no barrier, to the accuracy of force_tolerance.", "neb_end_point": "The last end point is at least 0.011 eV higher than another geometry on the same side of the energy maximum, so the barrier from this end point is underestimated.", "lost_moment": "An atom or the cell lost its initial magnetic moment."}, "run_times": ["a first look at one charge, with several r²SCAN relaxations side by side, in our DFT code (81 atoms): 173 s on 16 vCPUs (AMD EPYC).", "a stretch of the search, which is many r²SCAN relaxations and elastic bands, in our DFT code, 6 runs (81 to 271 atoms): 2,401 to 7,467 s each on 16 vCPUs (AMD EPYC).", "r²SCAN single point, in our DFT code, 2 runs (81 atoms): 16 to 25 s each on 16 vCPUs (AMD EPYC).", "r²SCAN single point, at the higher cutoff and on the finer mesh, in our DFT code, 6 runs (271 atoms): 362 to 479 s each on 16 vCPUs (AMD EPYC).", "relaxations in r²SCAN and then in HSE06, in our DFT code, 2 runs (81 atoms): 77 to 87 s each on 16 vCPUs (AMD EPYC, Intel Xeon).", "elastic bands in r²SCAN and then in HSE06, with their ends' relaxations, in our DFT code, 4 runs (81 atoms): 274 to 520 s each on 16 vCPUs (AMD EPYC).", "HSE06 single point, in our DFT code (81 atoms): 50 s on 16 vCPUs (AMD EPYC).", "r²SCAN single points that test a closed shell against spin-polarised states, in our DFT code, 3 runs (81 to 271 atoms): 56 to 468 s each on 16 vCPUs (AMD EPYC)."]}